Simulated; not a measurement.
{"formula": "Nb2VPt", "space_group": "P4_2/mmc", "property": "electric field gradients and quadrupole couplings", "method": {"name": "r²SCAN", "program": "dft", "known_error": "These runs use the DFT code's usual PAW data, as the ground state did."}, "notes": ["The gradients are for atoms at rest. Vzz is the tensor's principal value of largest size. A coupling is the size of eQVzz/h, for the isotope's tabulated quadrupole moment Q (Stone, IAEA, INDC(NDS)-0833, 2021).", "Spin–orbit coupling is left out, which can move the gradients at and beside Pt. In our tests it moved some heavy elements' by next to nothing, and Bi's in Bi₂Se₃ by over half.", "We haven't compared a gradient at Pt with measurement, so the known error doesn't cover it.", "The gradients are those of the magnetic state, whose order, uneven filling of the orbitals or slight distortion can give a site a gradient or an asymmetry that the structure's symmetry forbids. Where it makes a site's atoms differ, the largest is given. An NQR line leaves out the hyperfine field of that order, which would split it.", "The remaining notes are on the crystal's structure and ground state.", "r²SCAN can give a metal moments that are too large, or that the real one lacks, and can choose the wrong order."], "caution": "Some of these results are doubtful; see the notes after them.", "structure": {"cell": {"a": 5.089, "c": 5.068}, "sites": [["Nb", "4j", 0.2506, 0, 0], ["V", "2f", 0.5, 0.5, 0.25], ["Pt", "2c", 0, 0.5, 0]], "relaxed_in": "r²SCAN", "starting_structure": "a calculated one from the Open Quantum Materials Database"}, "values": {"sites": {"Nb": {"Vzz_1e21_V_per_m2": 8.98, "asymmetry": 0.26, "isotope": "93Nb", "quadrupole_coupling_size_MHz": 69.5, "highest_NQR_line_MHz": 11.5}, "V": {"Vzz_1e21_V_per_m2": -0.41, "asymmetry": 0.0, "isotope": "51V", "quadrupole_coupling_size_MHz": 0.517, "highest_NQR_line_MHz": 0.111}, "Pt": {"Vzz_1e21_V_per_m2": -5.56, "asymmetry": 0.06, "Vzz_axis": "at right angles to c"}}}, "ground_state": {"method": "r²SCAN", "program": "dft", "energy_above_hull_meV_per_atom": 24, "magnetic_order": "antiferromagnetic"}, "notes_on_the_results": {"notes": ["Among the atoms of Pt, Vzz lies along 2 different directions.", "By Löwdin's projections in the DFT code, Pt's d orbitals hold 8.77 electrons, and dxy + dx²−y² − (dxz + dyz)/2 − dz² is −0.01, with z along the axis of Vzz. These counts move charge from anions to cations, so they compare only between sites with like neighbours, and to about 0.03 electron. A positive imbalance makes Vzz more positive, but uneven p orbitals, which aren't counted, often outweigh it.", "The gradient at Pt is what is left of large parts that cancel.", "At Nb and V, a coarser mesh of k-points may change the gradient by up to a quarter, or by 0.04 × 10²¹ V/m² where it is small."]}, "run_times": {"this_property": ["r²SCAN single point with electric field gradients (8 atoms, 2,816 k-points, spin-polarised): 1.8 min on 16 vCPUs (Intel Xeon).", "r²SCAN single point with electric field gradients on a coarser k-mesh as a check (8 atoms, 1,400 k-points, spin-polarised): 2.1 min on 4 vCPUs (Intel Xeon).", "r²SCAN single point (8 atoms, 686 k-points, spin-polarised): 2.0 min on 4 vCPUs (Intel Xeon).", "Together these used 45 vCPU-minutes."]}}